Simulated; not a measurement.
{"formula": "HgGaAlS4", "space_group": "I-4", "property": "band gap", "method": {"name": "HSE06, without phonons or spin–orbit coupling, but for the values that name the coupling", "program": "dft", "known_error": "In our tests on 150 semiconductors to which it gave 1 to 4 eV, HSE06 missed the measured gap by 0.3 eV on average, and was up to about 1 eV too narrow in ionic ones."}, "notes": ["The change that spin–orbit coupling makes to the gap is from HSE06 made self-consistent with it."], "values": {"band_gap_eV": 3.0, "gap_type": "direct", "valence_top_at": "Γ", "conduction_bottom_at": "Γ", "least_direct_gap_eV": 3.0, "band_gap_with_spin_orbit_eV": 2.99, "least_direct_gap_with_spin_orbit_eV": 2.99}, "structure": {"cell": {"a": 5.582, "c": 10.266}, "sites": [["Hg", "2a", 0, 0, 0], ["Ga", "2c", 0, 0.5, 0.25], ["Al", "2b", 0, 0, 0.5], ["S", "8g", 0.2234, 0.2305, 0.3653]], "relaxed_in": "r²SCAN", "starting_structure": "a calculated one, made by putting other elements into a structure from the Materials Project or the Crystallography Open Database and relaxing it with the learned potential PET-OMat"}, "ground_state": {"method": "r²SCAN", "program": "dft", "energy_above_hull_meV_per_atom": 2, "band_gap_eV": 2.39, "band_gap_with_spin_orbit_eV": 2.38, "magnetic_order": "none"}, "run_times": {"this_property": ["HSE06 single point with band energies (7 atoms, 4×4×4 k-mesh, bands at 1 k-point): 24 s on 16 vCPUs (Intel Xeon).", "HSE06 single point (7 atoms, 3×3×3 k-mesh): 7 s on 16 vCPUs (Intel Xeon).", "HSE06+SOC single point (7 atoms, 3×3×3 k-mesh): 24 s on 16 vCPUs (Intel Xeon).", "Together these used 15 vCPU-minutes."]}}